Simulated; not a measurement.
{"formula": "La5CoSi2", "space_group": "Pbam", "property": "optical response and colour of a metal", "method": {"name": "r²SCAN", "program": "dft", "known_error": "In our tests on 21 metals, its reflectance near 633 nm missed the measured one by 4 percentage points in the median, but by 19 to 28 in copper, TiN and AuAl₂, and in an earlier test by 38 in VN."}, "notes": ["The spectrum is that of independent particles, without local fields or spin–orbit coupling. The free electrons' damping isn't calculated, but taken as 0.1 eV. The transitions between bands are smeared by 0.1 eV, and their lifetimes, which would smooth peaks and dips, are left out.", "A reflectance is a flat surface's at normal incidence, and the colour is that of its mirror reflection in daylight. They and ε are means over polarisations. The film is free-standing and has that mean ε, and the sunlight is AM1.5G. The sphere is far smaller than the wavelength, and a value for a range is a mean over photon energy.", "r²SCAN misplaces the f levels of La, so the transitions from or to them are unreliable.", "The lowest plasmon is taken as the first energy at which ε₁ rises through zero with an ε₂ under 2, or under 5 if that zero is sharp. The strongest peak of energy loss can lie far higher. Over 8 eV ε₁ often grazes zero, so the plasmon can be many eV wide, and another zero could have counted. Its energy hasn't been tested against measurement."], "values": {"unscreened_plasma_energy_of_free_electrons_eV": 2.04, "least_unscreened_plasma_energy_over_polarisations_eV": 1.78, "polarisation_of_plasmon_and_onset": "along c", "lowest_plasmon_eV": 12.49, "interband_onset_eV": null, "reflectance_percent": {"450 nm": 53, "550 nm": 52, "633 nm": 51, "650 nm": 50}, "permittivity_at_633_nm": {"ε1": 3.4, "ε2": 21}, "interband_ε2": {"0.5 eV": 56, "0.75 eV": 36, "1 eV": 31, "1.25 eV": 29, "1.5 eV": 24, "2 eV": 20, "3 eV": 13, "5 eV": 7.6}, "colour_CIELAB": {"L*": 77, "a*": -1, "b*": -1, "C*": 1}, "sunlight_absorbed_by_an_opaque_piece_percent": 45, "daylight_through_a_10_nm_film_percent": 23, "width_of_hyperbolic_range_eV": 0.0, "absorption_of_a_small_sphere_in_water_um2_per_um3": {"400 to 700 nm": 15, "700 to 1350 nm": 5.5}, "mean_interband_ε2_from_800_to_2500_nm": 33}, "structure": {"cell": {"a": 8.042, "b": 11.949, "c": 4.676}, "sites": [["La", "2a", 0, 0, 0], ["La", "4g", 0.124, 0.3044, 0], ["La", "4h", 0.1999, 0.5712, 0.5], ["Co", "2c", 0, 0.5, 0], ["Si", "4h", 0.0861, 0.8314, 0.5]], "relaxed_in": "r²SCAN", "starting_structure": "a guess, made by putting other elements into another crystal's structure, and relaxing or resizing it with learned potentials"}, "ground_state": {"method": "r²SCAN", "program": "dft", "energy_above_hull_meV_per_atom": 0, "magnetic_order": "none"}, "notes_on_the_results": {"notes": ["The free electrons' plasma energy is 2.04 eV (1.8 along a, 1.9 along b and 2.4 along c). The plasmon is given for light polarised along c, where the crystal conducts best. That polarisation's ε₁ first rises through zero at 0.82 eV, but with an ε₂ of 32 that is too damped to count as a plasmon. The lowest zero that is sharp, or has little loss, is the plasmon at 12.49 eV.", "For light polarised along c, the ε₂ of the transitions between bands is already over 1 at 0.3 eV, the lowest energy that is looked at, so no onset is given. A clear window, in which it stays under 1 just above the plasmon, is looked for only where the plasmon lies under 5 eV.", "At 633 nm, by axis, ε is 3.2 + 23i along a, 2.9 + 25i along b and 4.1 + 14i along c. Depending on the polarisation, it reflects 54% along a, 55% along b and 44% along c, a contrast of 11 points.", "The absorption of a small sphere of it in water has no strong, clear peak between 0.5 and 5 eV, but rises to 66 μm² per μm³ by 5 eV. The sphere's plasmon needs ε₁ near −3.5 and a small ε₂.", "From 2.13 eV to 2.77 eV, ε₁ is negative for one polarisation and positive for another, and that is the widest of several such stretches. But to count as hyperbolic it has to be larger in size than ε₂ in both, and no such range is 0.05 eV wide. Within that stretch it comes nearest at 2.38 eV, where ε is −0.74 + 19i along a, −3.4 + 20i along b and 3.0 + 17i along c."]}, "run_times": {"this_property": ["r²SCAN single point with independent-particle optics (16 atoms, 144 k-points, 72-point k-mesh for the optics, 334 bands, k·p interpolation between the k-points): 86 s on 16 vCPUs (AMD EPYC)."]}}